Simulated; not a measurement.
{"formula": "LaMgPd2Ga", "space_group": "I-4m2", "property": "electric field gradients and quadrupole couplings", "method": {"name": "r²SCAN", "program": "our DFT code", "known_error": "In our tests on 74 crystals, 83 quadrupole couplings of various elements lay typically 10% from the measured ones, and within 25% four times in five, though small ones can be far off."}, "notes": ["The gradients are for atoms at rest. Vzz is the tensor's principal value of largest size. A coupling is the size of eQVzz/h, for the isotope's tabulated quadrupole moment Q (Stone, IAEA, INDC(NDS)-0833, 2021).", "The gradient at Pd is what is left of large parts that cancel. In our repeats of gradients over 0.3 × 10²¹ V/m² that passed our other checks, our DFT code's and VASP's sizes differed by over a quarter at 3 of 36 sites of Pd and 12 of 55 of Pt."], "caution": "Some of these results are doubtful; see the notes after them.", "values": {"sites": {"La": {"Vzz_1e21_V_per_m2": 8.74, "asymmetry": 0.0, "isotope": "139La", "quadrupole_coupling_size_MHz": 43.5, "highest_NQR_line_MHz": 9.33}, "Mg": {"Vzz_1e21_V_per_m2": 0.07, "asymmetry": 0.0, "isotope": "25Mg", "quadrupole_coupling_size_MHz": 0.334, "highest_NQR_line_MHz": 0.1}, "Pd": {"Vzz_1e21_V_per_m2": 8.11, "asymmetry": 0.7, "isotope": "105Pd", "quadrupole_coupling_size_MHz": 129, "highest_NQR_line_MHz": 36.0}, "Ga": {"Vzz_1e21_V_per_m2": -2.01, "asymmetry": 0.0, "Vzz_axis": "along c", "isotope": "69Ga", "quadrupole_coupling_size_MHz": 8.31, "highest_NQR_line_MHz": 4.16}}}, "structure": {"cell": {"a": 4.154, "c": 11.853}, "sites": [["La", "2a", 0, 0, 0], ["Mg", "2c", 0, 0.5, 0.25], ["Pd", "4e", 0, 0, 0.3849], ["Ga", "2d", 0, 0.5, 0.75]], "relaxed_in": "r²SCAN", "starting_structure": "a calculated one from the Alexandria database"}, "ground_state": {"method": "r²SCAN", "program": "our DFT code", "energy_above_hull_meV_per_atom": 74, "magnetic_order": "none"}, "notes_on_the_results": {"notes": ["By Löwdin's projections, Ga's p orbital along the axis of Vzz holds 0.86 electrons, and the two across it 0.87 each on average. These counts move charge from anions to cations, so they compare only between sites with like neighbours, and to about 0.03 electron. In our tests an imbalance of under 0.2 electron followed the gradient poorly.", "At La, Mg and Pd, a coarser mesh of k-points may change the gradient by up to a quarter, or by 0.04 × 10²¹ V/m² where it is small."]}, "run_times": {"this_property": ["Our DFT code, r²SCAN single point with electric field gradients, 2 runs (5 atoms): 25 s (1,944 k-points) and 55 s (4,000 k-points) on 4 vCPUs (AMD EPYC).", "Our DFT code, r²SCAN single point (5 atoms, 864 k-points): 12 s on 4 vCPUs (AMD EPYC).", "Together these used 6.1 vCPU-minutes."]}}